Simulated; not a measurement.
{"formula": "CuAlO2", "space_group": "R-3m", "property": "point defect", "of": {"defect": "C on O's site"}, "method": {"name": "r²SCAN supercell at one k-point, searched from several starting structures in PBEsol, corrected for its size, and set against HSE06's band edges", "program": "VASP 6.6.1, with our DFT code for the band edges and the permittivity, and pydefect 0.10.1 for the correction", "known_error": "Twenty-four acceptors' levels were 0.26 eV from measured ones on average, and mostly too deep; formation energies were 0.5 eV off for Schottky and Frenkel pairs, nearly all in halides, and a like calculation of neutral oxygen vacancies was 0.8 eV off."}, "notes": ["Charges from +2 to −2 were calculated, in a supercell of 80 atoms whose images lie 9.9 Å apart. There, at one mean-value k-point, away from Γ, VASP relaxed 13 defect structures with PBEsol, and then, with r²SCAN, the best at each charge that the defect held. A relaxation stops, often at its first step in the second functional, once it is predicted to gain under 4 meV more in the first or 8 meV in the second, and that gain is counted. One that runs out of steps may have up to 50 meV left. The size correction (after Kumagai and Oba) uses a static permittivity of 6.7 to 10.2 by axis.", "O₂ is taken as no richer than at 1000 K and 1 bar, and all else is at 0 K.", "The remaining notes are on the crystal's structure and ground state.", "r²SCAN puts Cu's and Ag's filled d levels too high, so such a compound's gap is typically 0.8 to 1.5 eV too narrow, and can close."], "caution": "Some of these results are doubtful; see the notes after them.", "values": {"host_band_gap_eV": 3.48, "stable_charges": [0, -1, -2], "transition_levels": [{"charges": "0/-1", "above_valence_band_eV": 1.84, "below_conduction_band_eV": 1.64}, {"charges": "-1/-2", "above_valence_band_eV": 2.64, "below_conduction_band_eV": 0.85}], "formation_energy_with_fermi_level_at_valence_band_top_eV": {"+1": 7.26, "0": 7.13, "-1": 8.97, "-2": 11.61}, "formation_energy_with_fermi_level_in_mid_gap_eV": 7.13, "growth_for_these_energies": {"favours_the_defect": "most", "chemical_potentials_from_elements_at_0_K_eV": {"C": -0.58, "O": -1.76}, "in_equilibrium_with": ["elemental Cu", "solid Al₂O₃ from the Materials Project", "solid CO₂ from the Materials Project"]}, "unpaired_electrons": {"0": 2, "-1": 1, "-2": 0}, "capture_of_a_carrier": {"charge_before": -1, "captures": "hole", "zero_phonon_line_eV": 1.85, "relaxation_energy_eV": 0.56, "mean_phonon_energy_meV": 67, "huang_rhys_factor": 8.4, "classical_barrier_to_nonradiative_capture_eV": 0.74, "emission_peak_if_radiative_eV": 1.29, "emission_width_at_300_K_eV": 0.49}}, "structure": {"cell": {"a": 2.845, "c": 16.943}, "sites": [["Cu", "3a", 0, 0, 0], ["Al", "3b", 0, 0, 0.5], ["O", "6c", 0, 0, 0.1098]], "relaxed_in": "r²SCAN", "starting_structure": "a calculated one from the Materials Project"}, "ground_state": {"method": "r²SCAN", "program": "our DFT code", "energy_above_hull_meV_per_atom": 0, "magnetic_order": "none"}, "notes_on_the_results": {"notes": ["Aligned by the mean electrostatic potential, HSE06's valence-band top lies 0.87 eV below r²SCAN's, and its conduction-band bottom 0.35 eV above r²SCAN's, whose gap is 2.26 eV with the supercell's settings. Unless it is said below, a deep level stays put while those edges move, so its depth changes by that edge's shift.", "No positive state was found to be stable in the gap (though the crossing (+1/0) lies only 0.13 eV inside the valence band).", "At a charge of −2, it has 1 Cu at 1.77 Å and 3 Al at 1.94 Å, where O had 1 Cu at 1.86 Å and 3 Al at 1.90 Å. At a charge of −1, with one unpaired electron and 48% of the atoms' spin on one C, it has 1 Cu at 1.76 Å and 3 Al at 1.96 to 2.03 Å, where O had 1 Cu at 1.86 Å and 3 Al at 1.90 Å. At a charge of 0, with two unpaired electrons and 51% of the atoms' spin on one C, it has 1 Cu at 1.74 Å and 3 Al at 2.11 Å, where O had 1 Cu at 1.86 Å and 3 Al at 1.90 Å, and lies 0.3 Å off the site.", "At a charge of −1 the defect can capture a hole from the valence-band top, which frees 1.85 eV. The atoms then move, by 1.3 amu^½ Å in mass-weighted distance, and give 0.56 eV to phonons, so the emission peaks at 1.29 eV. Of that relaxation, 0.16 eV is the correction for the cell's size, mostly for the ions' polarisation beyond it. The motion and its forces are only those within the cell. By the forces that set off that motion, the phonons' mean energy is 67 meV, and so the Huang–Rhys factor is 8.4. That makes the band 0.45 eV wide at half its height in the cold, and 0.49 eV at 300 K. The two states' parabolas cross 0.74 eV up, which is the classical barrier to capture without light. Any error in HSE06's gap passes into these energies. Stiff modes rule the phonons' mean energy, so the Huang–Rhys factor is a lower bound. In our tests in GaN, this method's emission peaks were 0.15 to 0.9 eV too low.", "These numbers aren't settled, and are only for information. With the Fermi level at the valence-band top, the formation energy came out at 8.55 eV at a charge of +2.", "At a charge of +1, where it isn't stable, the last carriers may be the band's own, which only so small a cell holds near the defect. Each charge's spin was chosen in PBEsol, at a k-point that splits degenerate levels, so a higher one may be the true one. Only the nearest neighbours are listed, so longer bonds may be left out. HSE06 often makes so wide a gap too narrow, by a few tenths of an eV or, in the widest, by over 2 eV, so levels may lie further from one edge or both than is given, and one just inside the true gap may be missed. The edges' error also passes into the formation energies of charged states, and of those with a shallow or localised carrier."]}, "run_times": {"this_property": ["Our DFT code, r²SCAN single point (4 atoms, 256 k-points): 4 s on 4 vCPUs (Intel Xeon).", "Our DFT code, HSE06 single point with band energies (4 atoms, 256 k-points, bands at 5 k-points): 23 s on 16 vCPUs (AMD EPYC).", "Our DFT code, r²SCAN single point with band energies (4 atoms, 500 k-points, bands at 4 k-points): 5 s on 4 vCPUs (AMD EPYC).", "Our DFT code, r²SCAN DFPT Γ-point phonons, permittivity and Born charges with their ground state (4 atoms, 400 k-points, further k-points of its own for the field's response): 13 s on 4 vCPUs (AMD EPYC).", "pydefect, finite-size charge corrections, 19 runs: 2 to 4 s each on 4 vCPUs, summing to 46 s.", "Its runs, timed or not, include those on the perfect crystal, and any on an element, but not those behind its hull of competing phases."]}}